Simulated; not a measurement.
{"formula": "MgZnSe2", "space_group": "Pna2_1", "property": "point defect", "of": {"defect": "interstitial Se"}, "method": {"name": "HSE06 supercell at one k-point, with the atoms held where r²SCAN+rVV10 left them after a search in PBEsol, and corrected for its size", "program": "VASP 6.6.1, with our DFT code for the band gap and the permittivities, and pydefect 0.10.1 for the correction"}, "notes": ["Charges from +4 to −2 were calculated, in a supercell of 48 atoms whose images lie 9.7 Å apart. There, at one mean-value k-point, away from Γ, VASP relaxed 23 defect structures with PBEsol, and then, with r²SCAN+rVV10, the best at each charge that the defect held. A relaxation stops, often at its first step in the second functional, once it is predicted to gain under 4 meV more in the first or 8 meV in the second, and that gain is counted. One that runs out of steps may have up to 50 meV left. The size correction (after Kumagai and Oba) uses a static permittivity of 7.7 to 8.1 by axis.", "VASP then ran HSE06 on six of the defect's structures and on the perfect cell, with the atoms held. Those are the states that were stable in r²SCAN or might become so, and the hybrid hasn't tested any other charge. The valence-band top is the perfect cell's highest level, moved by r²SCAN's step from its k-point to the true top, and the gap of 3.1 eV is HSE06's by our DFT code.", "Each charge's spin was chosen at a k-point that splits degenerate levels, and in PBEsol unless another came close there, so a higher one may be the true one. Only its likeliest places were calculated, so a lower one may have been missed. Only the nearest neighbours are listed, so longer bonds may be left out.", "The remaining notes are on the crystal's structure and ground state.", "The gap in r²SCAN+rVV10 is typically 20 to 30% too narrow, by our tests."], "caution": "Some of these results are doubtful; see the notes after them.", "values": {"host_band_gap_eV": 3.12, "stable_charges": [2, 1, 0, -2], "transition_levels": [{"charges": "+2/+1", "above_valence_band_eV": 0.23, "below_conduction_band_eV": 2.89}, {"charges": "+1/0", "above_valence_band_eV": 0.54, "below_conduction_band_eV": 2.59}, {"charges": "0/-2", "above_valence_band_eV": 2.74, "below_conduction_band_eV": 0.39}]}, "structure": {"cell": {"a": 7.081, "b": 8.201, "c": 6.677}, "sites": [["Mg", "4a", 0.0867, 0.1235, 0], ["Zn", "4a", 0.0802, 0.6258, 0.0021], ["Se", "4a", 0.0743, 0.6182, 0.3691], ["Se", "4a", 0.0912, 0.1324, 0.3847]], "relaxed_in": "r²SCAN+rVV10", "starting_structure": "a calculated one from the Alexandria database"}, "ground_state": {"method": "r²SCAN+rVV10", "program": "our DFT code", "energy_above_hull_meV_per_atom": 24, "magnetic_order": "none"}, "notes_on_the_results": {"notes": ["As the Fermi level rises through the gap, the defect's charge goes from +2 to +1, then 0, then −2. (+2/+1) lies 0.23 eV above the valence-band top and 2.89 eV below the conduction-band bottom. (+1/0) lies 0.54 eV above the valence-band top and 2.59 eV below the conduction-band bottom. (0/−2) lies 2.74 eV above the valence-band top and 0.39 eV below the conduction-band bottom. It takes more than one electron at once (negative U), and there the charge −1 lies 0.26 eV higher.", "Counting from the valence-band top, the study from r²SCAN+rVV10's energies, in the same gap, has (+2/+1) at 0.11 eV; (+1/0) at 0.59 eV; (0/−2) at 2.67 eV.", "At a charge of −2, it has 1 Zn at 2.45 Å and 3 Mg at 2.51 to 2.58 Å. At a charge of 0, it has 1 Zn at 2.37 Å, 1 Se at 2.40 Å and 1 Mg at 2.76 Å, and one Se atom has moved 1.1 Å away from it. At a charge of +1, with one unpaired electron and 68% of the atoms' spin on two Se, it has 1 Se at 2.34 Å, 2 Mg at 2.56 to 2.73 Å and 1 Zn at 2.66 Å, and one Se atom has moved 1.3 Å away from it. At a charge of +2, it has 2 Se at 2.34 to 2.52 Å and 1 Mg at 2.64 Å, and one Mg atom has moved 1.0 Å away from it.", "At a charge of +4 at least one starting structure didn't settle, or rearranged the whole cell, and is left out. That near the valence-band top, and at so high a charge, (+2/+1) may not lie in the gap at all, given the error of the correction for the cell's size. Not every starting structure settled in the search for a distortion that traps a hole at a charge of −2, so a lower state at a charge of −1 may have been missed.", "HSE06 often makes so wide a gap too narrow, by a few tenths of an eV or, in the widest, by over 2 eV, so levels may lie further from one edge or both than is given, and one just inside the true gap may be missed."], "on_the_method": {"known_error": "This sort of defect wasn't checked systematically, but donors' levels deeper than 0.1 eV were 0.3 eV from measured ones on average, and anion vacancies' 0.5 eV."}}, "run_times": {"this_property": ["Our DFT code, r²SCAN single point, 2 runs (16 atoms): 19 s (36 k-points) and 34 s (96 k-points) on 4 vCPUs (AMD EPYC).", "Our DFT code, r²SCAN single point with band energies (16 atoms, 36 k-points, bands at 72 k-points): 19 s on 16 vCPUs (AMD EPYC).", "Our DFT code, r²SCAN single point with band energies (16 atoms, 36 k-points, bands at 5 k-points): 22 s on 4 vCPUs (AMD EPYC).", "Our DFT code, HSE06 single point (16 atoms, 36 k-points): 2.2 min on 16 vCPUs (AMD EPYC).", "Our DFT code, r²SCAN single point with band energies (16 atoms, 54 k-points, bands at 4 k-points): 27 s on 4 vCPUs (AMD EPYC).", "Our DFT code, r²SCAN DFPT Γ-point phonons, permittivity and Born charges with their ground state (16 atoms, 48 k-points, further k-points of its own for the field's response): 2.1 min on 16 vCPUs (AMD EPYC).", "pydefect, finite-size charge corrections, 36 runs: 2 to 6 s each on 4 vCPUs, summing to 2.0 min.", "Its runs, timed or not, include those on the perfect crystal, and the semilocal search for the defect's structures."]}}